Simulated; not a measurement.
{"material": "amorphous Ti₀.₇Ca₀.₃O₁.₇ on 4H-SiC", "family": "amorphous insulators on GaN and silicon carbide", "design": {"channel": "4H-SiC", "host": "Ti", "guest": "Ca", "share": 0.3, "nitrogen": 0}, "what": "one cell of amorphous Ti₀.₇Ca₀.₃O₁.₇", "formula": "Ca12Ti28O68", "method": "Quenched from the melt with the learned potential PET-MAD, which also gave the vibrations, and relaxed with its cell in r²SCAN (our DFT code). The gap with vibrations is from one snapshot, so its difference from the gap at rest is noisy. A gap is at Γ. It passes over one filled level for every 20 anions, and up to as many empty ones that are spread over fewer than ten atoms. The number of empty levels that are passed over is 1 in r²SCAN, 1 in HSE06, and in dielectric-dependent PBE0 1 at rest and 0 in the snapshot. So those four gaps may not all end on the same level. With no empty level passed over in each, and the same filled ones, the gaps would be 3.33, 4.54, 5.26 and 4.95 eV. Our DFT code is version 0.2.0, and VASP is version 6.6.1, in our patched build r10. PET-MAD gives forces in two ways, as the gradient of its energy and by a quicker direct prediction, which needn't agree with it. This cell was quenched with the gradient, and the glasses in the method's own check against measurements with the direct forces. The optical permittivity is from r²SCAN in VASP.", "check_against_measurements": {"summary": "Barriers for holes were compared with 18 photoemission values from three groups, mostly of simple oxides on GaN. A change of insulator within one group's values was 0.63 eV off, against 1.03 eV for predicting no change, but among the metal oxides alone it was hardly better than predicting no change. Barriers for electrons failed the same check (1.6 eV off, no better than no change), and oxynitrides, the interface's own dipole and the other properties are unchecked.", "properties": {"barrier for holes": {"bar": "missed, with an error in a change of 0.63 eV, where 0.5 was allowed and predicting no change gives 1.03", "least_change_taken_as_resolved": "0.65 eV"}}, "failed": {"barrier for electrons": "an error in a change of 1.63 eV, against a bar of 0.50 and 1.60 for predicting no change"}}, "known_limit": "Against 12 measured cases on GaN and SiC, ten of this method's conduction edges were within about 0.8 eV, as often high as low. MgO's was about 3 eV too low, and that of an oxide of Al and Ti 1.5 eV too high. So a change in the barrier for electrons between insulators was no better than predicting none.", "caveats": ["By our own rule, a cell is partly crystallised if its cations' strongest Bragg peak is over half a perfect crystal's. Glassy ones have 0.15 to 0.4 of it, and some lie between.", "The hybrid's gaps of these glasses can miss those of real films by about 2 eV either way. Silica's is 9.9 eV against a measured 8.9 (Afanas'ev and Stesmans, 2000), and MgO's barriers on GaN are 2.3 eV for holes and 0.1 for electrons, against a measured 1.2 and 2.8 (Supardan and colleagues, 2019)."], "quench_ps": 14.1, "partly_crystallised": false, "density_g_cm3": 3.324, "optical_permittivity_zz": 4.071, "gap_ev": {"r2scan": 3.363, "hse06": 4.554, "dielectric_dependent_pbe0": 5.278, "dielectric_dependent_pbe0_with_vibrations": 4.946}, "cations": {"Ca": {"anions_around": 6.083, "median_bond_angstrom": 2.364}, "Ti": {"anions_around": 5.464, "median_bond_angstrom": 1.931}}, "largest_force_left_ev_angstrom": 0.054, "structure_from_learned_potential": {"lattice_angstrom": [[11.375, 0.0, 0.0], [0.0, 11.375, 0.0], [0.0, 0.0, 11.375]], "sites_fractional": [["O", 0.7338, 0.5388, 0.7504], ["Ca", 0.286, 0.1339, 0.4416], ["O", 0.1921, 0.4374, 0.7883], ["O", 0.0401, 0.9793, 0.6765], ["Ti", 0.872, 0.236, 0.2253], ["Ca", 0.5384, 0.1884, 0.9099], ["O", 0.1982, 0.7033, 0.2791], ["O", 0.5813, 0.9728, 0.3101], ["Ca", 0.5357, 0.6532, 0.5871], ["O", 0.7086, 0.1223, 0.9997], ["O", 0.1613, 0.7317, 0.4897], ["Ti", 0.5356, 0.6352, 0.2992], ["Ti", 0.0253, 0.4218, 0.7808], ["O", 0.9821, 0.3016, 0.3185], ["O", 0.0321, 0.9071, 0.2304], ["O", 0.7827, 0.8428, 0.2246], ["Ti", 0.2308, 0.7264, 0.6446], ["Ti", 0.1414, 0.3588, 0.316], ["O", 0.7902, 0.9142, 0.4597], ["O", 0.8187, 0.2006, 0.8125], ["O", 0.4979, 0.4785, 0.2551], ["O", 0.9123, 0.0151, 0.8858], ["O", 0.6064, 0.1746, 0.554], ["O", 0.9459, 0.4733, 0.6546], ["O", 0.1279, 0.7036, 0.7568], ["Ti", 0.3474, 0.1697, 0.1], ["Ti", 0.0637, 0.6088, 0.2211], ["O", 0.7294, 0.284, 0.2634], ["O", 0.0045, 0.9173, 0.4495], ["O", 0.6202, 0.7231, 0.4137], ["O", 0.4836, 0.2476, 0.1861], ["O", 0.6103, 0.3064, 0.7327], ["O", 0.5939, 0.4557, 0.5522], ["Ti", 0.5221, 0.321, 0.5889], ["Ti", 0.7513, 0.0134, 0.8879], ["Ti", 0.8202, 0.6861, 0.2304], ["O", 0.8602, 0.0874, 0.3028], ["O", 0.1251, 0.652, 0.0755], ["O", 0.9516, 0.6946, 0.3237], ["O", 0.4877, 0.7352, 0.1961], ["Ti", 0.6244, 0.4664, 0.8442], ["O", 0.375, 0.3472, 0.659], ["Ti", 0.3375, 0.9511, 0.9649], ["Ti", 0.407, 0.3483, 0.289], ["O", 0.9157, 0.172, 0.0792], ["O", 0.8647, 0.0966, 0.6226], ["O", 0.0782, 0.4466, 0.1527], ["O", 0.3432, 0.0216, 0.8261], ["Ti", 0.9698, 0.4667, 0.0371], ["Ca", 0.3114, 0.7118, 0.1015], ["O", 0.2644, 0.2549, 0.2369], ["Ti", 0.2078, 0.0003, 0.7181], ["Ti", 0.8962, 0.9362, 0.3169], ["Ca", 0.8061, 0.7317, 0.8228], ["O", 0.2046, 0.8444, 0.9617], ["O", 0.4569, 0.0463, 0.0475], ["Ti", 0.8198, 0.2535, 0.9728], ["Ti", 0.2533, 0.5971, 0.4113], ["O", 0.0379, 0.2623, 0.718], ["Ti", 0.6365, 0.8812, 0.4226], ["O", 0.0901, 0.5192, 0.3676], ["O", 0.4411, 0.8178, 0.966], ["Ti", 0.608, 0.9062, 0.7111], ["Ti", 0.3218, 0.4935, 0.7125], ["O", 0.7074, 0.8787, 0.9471], ["O", 0.6216, 0.0591, 0.7796], ["O", 0.1215, 0.0885, 0.8459], ["Ti", 0.9061, 0.9109, 0.5942], ["Ca", 0.65, 0.4209, 0.142], ["O", 0.7662, 0.904, 0.7129], ["O", 0.1612, 0.2868, 0.45], ["Ca", 0.9852, 0.6215, 0.517], ["O", 0.7984, 0.5643, 0.4931], ["O", 0.2849, 0.4611, 0.32], ["O", 0.0023, 0.554, 0.8951], ["Ti", 0.7701, 0.4679, 0.6013], ["Ca", 0.5884, 0.8982, 0.1116], ["Ti", 0.0936, 0.7141, 0.9231], ["Ca", 0.9775, 0.2477, 0.5207], ["Ca", 0.6095, 0.1636, 0.3476], ["Ti", 0.9782, 0.1105, 0.7691], ["O", 0.9175, 0.7659, 0.6351], ["O", 0.9109, 0.6068, 0.1224], ["O", 0.3424, 0.6059, 0.9398], ["O", 0.5975, 0.5876, 0.9483], ["Ca", 0.0527, 0.9819, 0.0273], ["O", 0.6924, 0.5955, 0.2357], ["O", 0.9621, 0.3444, 0.9171], ["Ti", 0.7295, 0.1891, 0.6614], ["O", 0.2468, 0.5484, 0.5755], ["O", 0.9673, 0.7922, 0.9369], ["O", 0.5798, 0.7577, 0.7587], ["O", 0.2416, 0.955, 0.3654], ["Ca", 0.2436, 0.2407, 0.7979], ["O", 0.8438, 0.3805, 0.0949], ["O", 0.3692, 0.6649, 0.7124], ["O", 0.5556, 0.9028, 0.5614], ["O", 0.2446, 0.1193, 0.6318], ["Ti", 0.4638, 0.6695, 0.8767], ["O", 0.669, 0.3488, 0.9525], ["O", 0.4071, 0.6376, 0.4183], ["Ti", 0.1343, 0.8533, 0.3595], ["O", 0.4467, 0.2766, 0.4273], ["O", 0.7958, 0.3084, 0.5719], ["O", 0.353, 0.2522, 0.9703], ["O", 0.2404, 0.0504, 0.0701], ["O", 0.4819, 0.5037, 0.7791], ["O", 0.276, 0.8764, 0.6427]]}, "structure_after_r2scan": {"lattice_angstrom": [[11.531, -0.024, 0.039], [-0.024, 11.296, -0.03], [0.039, -0.03, 11.159]], "sites_fractional": [["O", 0.7406, 0.5469, 0.7261], ["Ca", 0.2775, 0.1312, 0.4469], ["O", 0.1793, 0.4528, 0.7914], ["O", 0.0393, 0.9941, 0.6735], ["Ti", 0.8743, 0.2178, 0.2282], ["Ca", 0.5434, 0.2017, 0.9111], ["O", 0.2015, 0.6953, 0.2717], ["O", 0.5906, 0.9618, 0.3008], ["Ca", 0.5319, 0.6618, 0.5825], ["O", 0.7109, 0.1372, 0.9985], ["O", 0.1695, 0.7305, 0.4857], ["Ti", 0.531, 0.6226, 0.2914], ["Ti", 0.0205, 0.4353, 0.781], ["O", 0.9822, 0.2886, 0.3203], ["O", 0.0429, 0.8977, 0.223], ["O", 0.7784, 0.8126, 0.264], ["Ti", 0.2322, 0.7362, 0.6446], ["Ti", 0.139, 0.3543, 0.3115], ["O", 0.7986, 0.9206, 0.4646], ["O", 0.82, 0.223, 0.806], ["O", 0.4919, 0.4668, 0.2467], ["O", 0.9056, 0.0299, 0.8864], ["O", 0.6002, 0.1859, 0.5598], ["O", 0.9465, 0.472, 0.6402], ["O", 0.1256, 0.7091, 0.7559], ["Ti", 0.3478, 0.1598, 0.1008], ["Ti", 0.0576, 0.6085, 0.2384], ["O", 0.7316, 0.2616, 0.2707], ["O", 0.0144, 0.9164, 0.4496], ["O", 0.631, 0.7051, 0.4056], ["O", 0.4811, 0.2335, 0.1926], ["O", 0.6092, 0.3196, 0.7351], ["O", 0.6028, 0.4586, 0.5369], ["Ti", 0.5174, 0.3314, 0.5941], ["Ti", 0.748, 0.0176, 0.8914], ["Ti", 0.8048, 0.6497, 0.2949], ["O", 0.8701, 0.0604, 0.281], ["O", 0.1005, 0.6291, 0.0683], ["O", 0.9679, 0.7093, 0.3386], ["O", 0.4733, 0.7191, 0.1899], ["Ti", 0.6351, 0.4762, 0.8304], ["O", 0.3786, 0.3622, 0.6826], ["Ti", 0.3264, 0.9384, 0.9742], ["Ti", 0.3998, 0.3406, 0.2908], ["O", 0.9246, 0.1716, 0.0743], ["O", 0.8609, 0.106, 0.6214], ["O", 0.0778, 0.4349, 0.1577], ["O", 0.3328, 0.9992, 0.8305], ["Ti", 0.9703, 0.4775, 0.0479], ["Ca", 0.3006, 0.6718, 0.0865], ["O", 0.2629, 0.2478, 0.2371], ["Ti", 0.2049, 0.0103, 0.7211], ["Ti", 0.9092, 0.9126, 0.3162], ["Ca", 0.8036, 0.735, 0.8283], ["O", 0.199, 0.8261, 0.9752], ["O", 0.4504, 0.0335, 0.0492], ["Ti", 0.8307, 0.2614, 0.9752], ["Ti", 0.2574, 0.5923, 0.4174], ["O", 0.038, 0.2717, 0.7226], ["Ti", 0.6601, 0.8671, 0.4015], ["O", 0.0882, 0.5146, 0.3764], ["O", 0.4321, 0.8004, 0.9696], ["Ti", 0.6147, 0.9162, 0.7002], ["Ti", 0.3276, 0.5142, 0.7395], ["O", 0.7059, 0.8845, 0.9567], ["O", 0.6234, 0.0683, 0.7777], ["O", 0.118, 0.0952, 0.8504], ["Ti", 0.91, 0.9188, 0.593], ["Ca", 0.652, 0.3993, 0.1501], ["O", 0.7683, 0.9113, 0.7194], ["O", 0.1597, 0.2863, 0.4512], ["Ca", 0.9966, 0.6312, 0.5274], ["O", 0.816, 0.5622, 0.4478], ["O", 0.2809, 0.4576, 0.3163], ["O", 0.9734, 0.5665, 0.8908], ["Ti", 0.7684, 0.4749, 0.5748], ["Ca", 0.5747, 0.8806, 0.1096], ["Ti", 0.0779, 0.716, 0.9234], ["Ca", 0.9799, 0.2778, 0.528], ["Ca", 0.5968, 0.1544, 0.3522], ["Ti", 0.9771, 0.1217, 0.7693], ["O", 0.915, 0.7726, 0.6385], ["O", 0.9022, 0.587, 0.1693], ["O", 0.3501, 0.5769, 0.905], ["O", 0.6076, 0.6059, 0.9325], ["Ca", 0.0451, 0.9887, 0.03], ["O", 0.6822, 0.5837, 0.2199], ["O", 0.9712, 0.3535, 0.9249], ["Ti", 0.7307, 0.1974, 0.6627], ["O", 0.2547, 0.5571, 0.5848], ["O", 0.9611, 0.8064, 0.9388], ["O", 0.5786, 0.7719, 0.7583], ["O", 0.2495, 0.9534, 0.357], ["Ca", 0.2343, 0.2581, 0.8062], ["O", 0.8445, 0.3767, 0.1007], ["O", 0.3717, 0.6881, 0.7131], ["O", 0.5756, 0.8934, 0.5469], ["O", 0.2523, 0.1333, 0.6436], ["Ti", 0.4766, 0.6781, 0.8664], ["O", 0.6724, 0.3672, 0.9488], ["O", 0.4098, 0.6322, 0.4171], ["Ti", 0.1434, 0.8496, 0.3523], ["O", 0.4368, 0.2788, 0.4358], ["O", 0.7902, 0.3174, 0.5621], ["O", 0.3558, 0.247, 0.9714], ["O", 0.2353, 0.0456, 0.0695], ["O", 0.503, 0.5296, 0.7509], ["O", 0.2617, 0.8901, 0.6273]]}, "run_times": ["r²SCAN and HSE06 on the channel's crystal in our DFT code (8 atoms): 8 s on 16 vCPUs (Intel Xeon).", "melt and quench of the insulator on the channel with PET-MAD, 10 runs (280 atoms): 1,020 to 1,749 s each on 16 vCPUs (AMD EPYC, Intel Xeon).", "r²SCAN relaxation of the stack in our DFT code, 10 runs (376 atoms): 242 to 512 s each on 16 vCPUs (Intel Xeon).", "melt, quench and vibrations of the glass with PET-MAD, on its energy's gradient, 6 runs (108 atoms): 2,943 to 4,393 s each on 4 vCPUs (AMD EPYC).", "r²SCAN relaxation of the glass in our DFT code, 6 runs (108 atoms): 282 to 635 s each on 16 vCPUs (AMD EPYC, Intel Xeon).", "levels of the glass in our DFT code, once with HSE06 and twice with dielectric-dependent PBE0, 6 runs (108 atoms): 294 to 841 s each on 16 vCPUs (AMD EPYC, Intel Xeon)."]}